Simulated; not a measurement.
{"formula": "SrCaPt2Sn4", "space_group": "Amm2", "property": "plasma frequency and Fermi velocity", "method": {"name": "r²SCAN", "program": "The DFT code and BoltzTraP2 26.3.1", "known_error": "In our tests on 28 metals, its plasma frequencies missed the measured ones by 13% in the median and were mostly too high, most of all in the magnets Fe and FeSn, at 1.7 and 2.6 times the measured."}, "notes": ["BoltzTraP2 interpolated the bands from 1326 irreducible k-points. The sums over the Fermi surface are at 300 K, without spin–orbit coupling. The plasma frequency is Drude's, unscreened. All electrons are taken to have one mean free path λ, which isn't calculated. Correlations that make electrons heavier are left out."], "values": {"plasma_frequency_eV": 4.49, "rms_fermi_velocity_1e5_m_per_s": 7.88, "resistivity_times_mean_free_path_1e-16_ohm_m2": 20.1, "lowest_plasma_frequency_eV": 4.28, "highest_plasma_frequency_eV": 4.76, "resistivity_times_mean_free_path_along_best_axis_1e-16_ohm_m2": 16.7, "resistivity_times_mean_free_path_along_worst_axis_1e-16_ohm_m2": 22.5}, "structure": {"cell": {"a": 7.6, "b": 4.407, "c": 11.526}, "sites": [["Sr", "2a", 0, 0, 0], ["Ca", "2b", 0.5, 0, 0.132], ["Pt", "2a", 0, 0, 0.2733], ["Pt", "2b", 0.5, 0, 0.8601], ["Sn", "4c", 0.2066, 0, 0.7125], ["Sn", "4c", 0.2984, 0, 0.4173]], "relaxed_in": "r²SCAN", "starting_structure": "a calculated one from the Open Quantum Materials Database"}, "ground_state": {"method": "r²SCAN", "program": "dft", "energy_above_hull_meV_per_atom": 24, "magnetic_order": "none"}, "notes_on_the_results": {"notes": ["The plasma frequency is 4.76 eV along a, 4.41 along b and 4.28 along c, with a root mean square of 4.49. On their own k-mesh, these sums have 0.30 states per eV and atom at the Fermi level.", "The resistivity times λ is 16.7 × 10⁻¹⁶ Ω m² along a, 22.1 along b and 22.5 along c, with a harmonic mean of 20.1."]}, "run_times": {"this_property": ["r²SCAN single point with band energies (8 atoms, 240 k-points, bands at 83 k-points): 40 s on 4 vCPUs (AMD EPYC).", "r²SCAN single point with band energies, 6 runs (8 atoms, 240 k-points): from 17 s (bands at 201 k-points) to 42 s (bands at 1,326 k-points) on 16 vCPUs (AMD EPYC), summing to 2.8 min.", "BoltzTraP2, band interpolation and Boltzmann transport, 4 runs (8 atoms, 5 bands): from 8 s (83 irreducible k-points) to 13 s (1,326 irreducible k-points) on 4 vCPUs (Intel Xeon), summing to 40 s.", "Together these used 50 vCPU-minutes."]}}